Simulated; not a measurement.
{"formula": "Mg3Si2O5(OH)4", "space_group": "P31m", "property": "second-order optical susceptibility", "method": {"name": "r²SCAN perturbation theory to third order, for the electrons at low frequency with the ions held, on the structure from r²SCAN+rVV10", "program": "The DFT code, with our own scripts for the figures over directions", "known_error": "In our tests on 17 crystals with gaps over 1.5 eV in r²SCAN, a main entry was typically 15% from the one measured with infrared light and at worst 3 times it, in NaNO₂, and small entries were far rougher."}, "notes": ["The response has local fields but no excitons, and keeps r²SCAN's own gap, which is about 5.1 eV on its k-mesh, though a mesh can miss the band edges.", "d is half of χ⁽²⁾, in Voigt's notation with x along a and z along c. Symmetry, and Kleinman's at low frequency, gives the entries that aren't listed, and all change sign in the inverted crystal.", "A powder's d is Kurtz and Perry's root mean square over orientations, which ignores phase matching. The largest d is a size, without its sign.", "Miller's ratio is the powder's d over the cube of the mean linear susceptibility.", "The groups that contain hydrogen are held in one orientation here. In a real crystal such groups often turn or are disordered, which can average their share of the effect away.", "The remaining notes are on the crystal's structure and ground state.", "The gap in r²SCAN+rVV10 is typically 20 to 30% too narrow, by our tests."], "values": {"powder_d_pm_per_V": 0.45, "largest_d_with_pump_and_harmonic_polarised_alike_pm_per_V": 0.96, "light_polarised_for_that_d": "along c", "d_pm_per_V": {"d33": -0.96, "d11": -0.19, "d31": -0.04}, "refractive_indices_for_light_polarised": {"across c": 1.567, "along c": 1.561}, "miller_ratio_pm_per_V": 0.146}, "measured": ["Measured on Mg3Si2O5(OH)4 (chrysotile): refractive index 1.55 (at 589 nm, single listed index).", "Measured on Mg3Si2O5(OH)4 (chrysotile): refractive index 1.55 (at 589 nm).", "Measured on Mg3Si2O5(OH)4 (antigorite): refractive index 1.567 (single crystal, at 589 nm, mean of principal indices).", "Measured on Mg3Si2O5(OH)4 (antigorite): refractive index 1.57 (single crystal, at 589 nm, mean index)."], "structure": {"cell": {"a": 5.302, "c": 7.216}, "sites": [["Mg", "3c", 0.3316, 0, 0], ["H", "1a", 0, 0, 0.2891], ["H", "3c", 0.6527, 0, 0.7329], ["Si", "2b", "1/3", "2/3", 0.3837], ["O", "1a", 0, 0, 0.1562], ["O", "2b", "1/3", "2/3", 0.1629], ["O", "3c", 0.5076, 0, 0.4675], ["O", "3c", 0.6656, 0, 0.8657]], "relaxed_in": "r²SCAN+rVV10", "starting_structure": "a measured one from the Crystallography Open Database"}, "ground_state": {"method": "r²SCAN+rVV10", "program": "dft", "energy_above_hull_meV_per_atom": 0, "magnetic_order": "none"}, "run_times": {"this_property": ["r²SCAN DFPT Raman tensors and χ⁽²⁾ with their ground state (18 atoms, 3×3×3 k-mesh, 75-point k-mesh for the density and further k-points of its own for the field's response): 39 s on 16 vCPUs (AMD EPYC)."]}}